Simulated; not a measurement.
{"formula": "Ca2CuIrO6", "space_group": "P-1", "property": "band gap", "method": {"name": "HSE06, without phonons or spin–orbit coupling", "program": "dft", "known_error": "In our tests on 44 magnetic insulators of 3d metals, HSE06 missed the measured gap, mostly an edge of absorption, by 0.7 eV on average, and was usually too wide."}, "notes": ["Whether the gap is direct is judged in the zone of the magnetic cell, which is twice as large as the crystal's primitive cell and folds its bands.", "HSE06 with spin–orbit coupling isn't set up here for magnets.", "Spin–orbit coupling, which is left out, may change this gap.", "The remaining notes are on the crystal's structure and ground state.", "The magnetic orders were compared without spin–orbit coupling, which is strong on Ir, and can change which is lowest.", "r²SCAN can choose the wrong magnetic order, or give one to a crystal that really has none."], "caution": "Some of these results are doubtful; see the notes after them.", "values": {"band_gap_eV": 1.65, "gap_type": "indirect", "least_direct_gap_eV": 1.83, "band_gap_with_spin_orbit_eV": null}, "structure": {"cell": {"a": 5.217, "b": 5.275, "c": 5.585, "alpha": 118.13, "beta": 116.99, "gamma": 89.98}, "sites": [["Ca", "2i", 0.2345, 0.7245, 0.459], ["Cu", "1a", 0, 0, 0], ["Ir", "1e", 0.5, 0.5, 0], ["O", "2i", 0.181, 0.6846, 0.9883], ["O", "2i", 0.2385, 0.2085, 0.5571], ["O", "2i", 0.3619, 0.2661, 0.1246]], "relaxed_in": "r²SCAN", "starting_structure": "a calculated one from the Alexandria database"}, "ground_state": {"method": "r²SCAN", "program": "dft", "energy_above_hull_meV_per_atom": 56, "band_gap_eV": 0.42, "band_gap_with_spin_orbit_eV": 0.28, "magnetic_order": "antiferromagnetic"}, "notes_on_the_results": {"notes": ["HSE06 can hold up moments and open a false gap in a compound of a 4d or 5d metal that is really a metal, as many ruthenates and molybdates are.", "The remaining notes are on the crystal's structure and ground state.", "Another structure of this formula, one from the Materials Project in space group P2_1/c, lies 28 meV per atom below the crystal."]}, "run_times": {"this_property": ["HSE06 single point with band energies (20 atoms, 32 k-points, bands at 6 k-points, spin-polarised): 43 s on 16 vCPUs (AMD EPYC)."]}}